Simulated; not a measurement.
{"formula": "ZrO2", "space_group": "P4_2/nmc", "property": "a dopant's or impurity's charge states, levels and formation energy", "of": {"defect": "Ru on Zr's site"}, "series": ["Guests on Zr's site in ZrO2 (P4_2/nmc)", "Ru on Zr's site in different crystals"], "results": {"r²SCAN": {"method": {"name": "r²SCAN supercell at one k-point, searched from several starting structures in PBEsol, corrected for its size, and set against HSE06's band edges, with the energies of the states that are stable or nearly so from a larger supercell of 144 atoms", "program": "VASP 6.6.1 for the supercells and the alignment of the band edges, and our DFT code for the host's permittivities, gap in HSE06 and competing phases, with our own scripts for the search, the relaxations and the size correction", "known_error": "As it's run here, against 33 measured levels of 4d and 5d metals on a site (21 in Si or Ge), this method was 0.18 eV off on average, or 14% of the gap (35% at worst), and mostly too high, where guessing mid-gap is 26% off. Any that it didn't find in the gap (5) count as at its edge. That passed our mark. The tests of the method as it's run here weren't blind: the calculation, and our rules for which values count, were refined after results on those cases had been seen, though nothing was fitted to them. Formation energies were checked only for 8 interstitial 3d metals in Si, and were 0.43 eV (16%) from measured ones on average, and mostly too low.", "formation_energies": "They are VASP's, all lowered by 0.17 eV, which is our DFT code's difference from it on single points at a charge of 0, each with its own elements. That is because VASP's PAW files here are lighter. At a charge of +4 the shifted energy still lies about 0.16 eV above our DFT code's."}, "values": {"host_band_gap_in_HSE06_eV": 5.71, "stable_charges": [4, 2, 1, 0, -1, -4], "further_charges_may_be_stable": true, "transition_levels": [{"charges": "+4/+2", "above_valence_band_eV": 1.33, "below_conduction_band_eV": 4.38}, {"charges": "+2/+1", "above_valence_band_eV": 1.52, "below_conduction_band_eV": 4.19}, {"charges": "+1/0", "above_valence_band_eV": 2.58, "below_conduction_band_eV": 3.13}, {"charges": "0/-1", "above_valence_band_eV": 3.24, "below_conduction_band_eV": 2.46}, {"charges": "-1/-4", "above_valence_band_eV": 4.21, "below_conduction_band_eV": 1.5}], "formation_energy_with_fermi_level_at_valence_band_top_eV": {"+4": -5.08, "+3": -3.37, "+2": -2.41, "+1": -0.89, "0": 1.68, "-1": 4.93, "-2": 9.41, "-3": 13.7, "-4": 17.55}, "formation_energy_with_fermi_level_in_mid_gap_eV": 1.68, "growth_for_these_energies": {"favours_the_defect": "most", "chemical_potentials_from_elements_at_0_K_eV": {"Ru": 0.0, "Zr": -7.57}, "in_equilibrium_with": ["solid RuO₂ from the Materials Project"]}, "unpaired_electrons": {"+4": 2, "+2": 2, "+1": 3, "0": null, "-1": 1, "-4": 0}, "capture_of_a_carrier": {"charge_before": 1, "captures": "electron", "zero_phonon_line_eV": 3.13, "relaxation_energy_eV": 0.89, "mean_phonon_energy_meV": 66, "huang_rhys_factor": 13.6, "classical_barrier_to_nonradiative_capture_eV": 1.41, "emission_peak_if_radiative_eV": 2.24, "emission_width_at_300_K_eV": 0.62}}, "bader_charges": {"method": "Bader's partition of r²SCAN's density in our DFT code, on VASP's structures and spins, in units of e. They are usually much smaller than formal charges.", "by_the_cell's_charge": {"+4": {"guest": 2.28, "atom_that_it_replaces": 2.7, "nearest_neighbours": [{"element": "O", "count": 4, "mean_charge": -1.01, "in_the_perfect_crystal": -1.35}]}, "+2": {"guest": 2.28, "atom_that_it_replaces": 2.7, "nearest_neighbours": [{"element": "O", "count": 6, "mean_charge": -1.1, "in_the_perfect_crystal": -1.35}]}, "+1": {"guest": 2.19, "atom_that_it_replaces": 2.7, "nearest_neighbours": [{"element": "O", "count": 6, "mean_charge": -1.18, "in_the_perfect_crystal": -1.35}]}, "0": {"guest": 1.9, "atom_that_it_replaces": 2.7, "nearest_neighbours": [{"element": "O", "count": 6, "mean_charge": -1.23, "in_the_perfect_crystal": -1.35}]}, "−1": {"guest": 1.56, "atom_that_it_replaces": 2.7, "nearest_neighbours": [{"element": "O", "count": 6, "mean_charge": -1.27, "in_the_perfect_crystal": -1.35}]}, "−4": {"guest": 0.38, "atom_that_it_replaces": 2.7, "nearest_neighbours": [{"element": "O", "count": 4, "mean_charge": -1.31, "in_the_perfect_crystal": -1.35}]}}}, "second_code": {"method": "Our DFT code repeated the stable states in r²SCAN as single points on VASP's structures and spins, with its own PAW files and its own energies of the elements. It then searched each for a lower electronic state, with the spin free and the atoms held. The structures, the band edges, any change in a larger supercell and any hydrogen-like estimate are taken from the first calculation, so those aren't checked.", "levels_above_valence_band": {"(+4/+2)": {"VASP_eV": 1.33, "dft_eV": 1.37, "difference_as_percent_of_the_gap": 0.6}, "(+2/+1)": {"VASP_eV": 1.52, "dft_eV": 1.57, "difference_as_percent_of_the_gap": 1.0}, "(+1/0)": {"VASP_eV": 2.58, "dft_eV": 2.61, "difference_as_percent_of_the_gap": 0.5}, "(0/−1)": {"VASP_eV": 3.24, "dft_eV": 3.3, "difference_as_percent_of_the_gap": 0.9}, "(−1/−4)": {"VASP_eV": 4.21, "dft_eV": 4.18, "difference_as_percent_of_the_gap": -0.5}}, "formation_energy_from_the_elements_in_mid_gap": {"VASP_eV": 9.43, "dft_eV": 9.25, "difference_as_percent": -1.8}, "search_by_charge": {"+4": "It found no state more than 0.05 eV lower.", "+2": "It found no state more than 0.05 eV lower.", "+1": "It found no state more than 0.05 eV lower.", "0": "It found no state more than 0.05 eV lower.", "−1": "It found no state more than 0.05 eV lower.", "−4": "It found no state more than 0.05 eV lower."}}}, "HSE06": {"method": {"name": "HSE06 supercell at one k-point, with the atoms relaxed from where r²SCAN left them after a search in PBEsol, and corrected for its size, with r²SCAN's changes of energy in a larger supercell of 144 atoms", "program": "Our DFT code, after the semilocal runs in VASP 6.6.1, with our own scripts for the search, the relaxations and the size correction", "known_error": "As it's run here, against 33 measured levels of 4d and 5d metals on a site (21 in Si or Ge), this method was 0.12 eV off on average, or 10% of the gap (32% at worst), and mostly too high, where guessing mid-gap is 26% off. Any that it didn't find in the gap (6) count as at its edge. That passed our mark. The tests of the method as it's run here weren't blind: the calculation, and our rules for which values count, were refined after results on those cases had been seen, though nothing was fitted to them."}, "values": {"host_band_gap_eV": 5.71, "stable_charges": [4, 1, 0, -1, -4], "further_charges_may_be_stable": true, "transition_levels": [{"charges": "+4/+1", "above_valence_band_eV": 1.41, "below_conduction_band_eV": 4.3}, {"charges": "+1/0", "above_valence_band_eV": 2.31, "below_conduction_band_eV": 3.39}, {"charges": "0/-1", "above_valence_band_eV": 3.08, "below_conduction_band_eV": 2.63}, {"charges": "-1/-4", "above_valence_band_eV": 4.2, "below_conduction_band_eV": 1.51}], "capture_of_a_carrier": {"charge_before": -1, "captures": "hole", "zero_phonon_line_eV": 3.08, "relaxation_energy_eV": 0.97, "mean_phonon_energy_meV": 65, "huang_rhys_factor": 14.9, "classical_barrier_to_nonradiative_capture_eV": 1.14, "emission_peak_if_radiative_eV": 2.11, "emission_width_at_300_K_eV": 0.64}}}, "DD-RSH-CAM": {"method": {"name": "DD-RSH-CAM supercell at one k-point, with the atoms relaxed from where r²SCAN left them after a search in PBEsol, and corrected for its size, with r²SCAN's changes of energy in a larger supercell of 144 atoms", "program": "Our DFT code, after the semilocal runs in VASP 6.6.1, with our own scripts for the search, the relaxations and the size correction", "known_error": "As it's run here, against 31 measured levels of 4d and 5d metals on a site (21 in Si or Ge), this method was 0.17 eV off on average, or 13% of the gap (32% at worst), and mostly too high, where guessing mid-gap is 25% off. Any that it didn't find in the gap (6) count as at its edge. That passed our mark. It gave no value for 2 more. The tests of the method as it's run here weren't blind: the calculation, and our rules for which values count, were refined after results on those cases had been seen, though nothing was fitted to them."}, "values": {"host_band_gap_eV": 6.64, "stable_charges": [4, 1, 0, -1, -2, -4], "further_charges_may_be_stable": true, "transition_levels": [{"charges": "+4/+1", "above_valence_band_eV": 1.9, "below_conduction_band_eV": 4.74}, {"charges": "+1/0", "above_valence_band_eV": 2.79, "below_conduction_band_eV": 3.85}, {"charges": "0/-1", "above_valence_band_eV": 3.56, "below_conduction_band_eV": 3.08}, {"charges": "-1/-2", "above_valence_band_eV": 4.75, "below_conduction_band_eV": 1.88}, {"charges": "-2/-4", "above_valence_band_eV": 4.88, "below_conduction_band_eV": 1.76}], "capture_of_a_carrier": {"charge_before": -1, "captures": "hole", "zero_phonon_line_eV": 3.56, "relaxation_energy_eV": 1.02, "mean_phonon_energy_meV": 66, "huang_rhys_factor": 15.4, "classical_barrier_to_nonradiative_capture_eV": 1.58, "emission_peak_if_radiative_eV": 2.54, "emission_width_at_300_K_eV": 0.66}}}}, "formation_energy_from_the_elements_in_mid_gap": {"about": "The guest comes from its element at 0 K, and any atom that it replaces returns to its own, so no compound limits their chemical potentials. The Fermi level is in the middle of HSE06's gap, and each method has its own lowest charge there. The elements have r²SCAN's structures and magnetic orders in each method, but for weak moments and moves worth under 0.05 eV, and any change that r²SCAN found in a larger supercell is added in each. Unless it's noted otherwise, the r²SCAN and rev-vdW-DF2 values are VASP's, shifted by our DFT code's difference from it on single points in r²SCAN. The HSE06 value comes from the same code and supercells as its levels, with no dispersion forces. The rev-vdW-DF2 value comes from single points in VASP on r²SCAN's structures and spins, at each charge within 0.5 eV of the lowest in r²SCAN. HSE06's and rev-vdW-DF2's formation energies haven't been checked against measurements. HSE06's value rests on elemental Ru and Zr, and a hybrid is poorly suited to a metal with partly filled d bands.", "r²SCAN": {"program": "VASP, shifted towards our DFT code", "charge": 0, "energy_eV": 9.25}, "HSE06": {"program": "our DFT code", "charge": 0, "energy_eV": 8.97, "by_charge_with_fermi_level_at_valence_band_top_eV": {"+4": 2.43, "+1": 6.65, "0": 8.97, "−1": 12.05, "−4": 24.64}}, "rev-vdW-DF2": {"program": "VASP, shifted towards our DFT code", "charge": 0, "energy_eV": 9.26}, "agreement": {"on_the_sign": "they agree", "spread_eV": 0.29, "spread_as_percent_of_the_mean_size": 3}}, "explaining_quantities": {"about": "These are for the first supercell, and the charges that came out stable, except those whose energy is only an estimate. Each functional relaxes from the last one's structure, and stops once it's predicted to gain under 8 meV more (16 in r²SCAN, after its first step), so distances may be a few hundredths of an Å off its own minimum, or still the last one's. One k-point can split bonds that should be equal, by as much as 6% for a soft centre in a narrow gap, and so a splitting of that size doesn't show a real distortion. A guest's move off its site may be false too. Orbitals are Kohn–Sham ones at the supercell's one k-point, which misses the band edges, and count from that functional's own valence-band top with no correction for the cell's charge, so they aren't transition levels. The nearest atoms needn't all be bonded.", "host_band_edges_on_r²SCAN's_structure_with_the_mean_potentials_aligned": {"r²SCAN": {"valence_band_top_eV": 0.0, "conduction_band_bottom_eV": 4.59}, "HSE06": {"valence_band_top_eV": -0.72, "conduction_band_bottom_eV": 4.99}}, "host_static_permittivity_in_r²SCAN_principal_values": [18.0, 76.2, 76.2], "r²SCAN": {"moments_and_shares": "within VASP's atomic spheres", "nearest_atoms_of_the_replaced_atom_Å": {"O": [2.08, 2.08, 2.08, 2.08, 2.39, 2.39, 2.39, 2.39]}, "by_charge": {"+4": {"nearest_atoms_Å": {"O": [1.83, 1.84, 1.85, 1.86, 2.24, 2.28, 2.59], "Zr": [3.55]}, "guest_off_its_site_Å": 0.17, "largest_move_of_a_host_atom_Å": 1.29, "the_cell's_moment_μB": 2, "moment_on_the_guest_μB": 1.26, "highest_filled_orbital": {"eV": 0.6, "percent_on_the_guest": 42}, "lowest_empty_orbital": {"eV": 1.76, "percent_on_the_guest": 64}}, "+2": {"no_atom_moved_in_this_functional": true, "nearest_atoms_Å": {"O": [1.83, 1.83, 1.85, 1.85, 2.19, 2.19, 2.91, 2.93]}, "guest_off_its_site_Å": 0.25, "largest_move_of_a_host_atom_Å": 0.4, "the_cell's_moment_μB": 2, "moment_on_the_guest_μB": 1.28, "highest_filled_orbital": {"eV": 0.48, "percent_on_the_guest": 43}, "lowest_empty_orbital": {"eV": 1.54, "percent_on_the_guest": 65}}, "+1": {"no_atom_moved_in_this_functional": true, "nearest_atoms_Å": {"O": [1.91, 1.91, 1.95, 1.95, 2.04, 2.04, 3.01, 3.02]}, "guest_off_its_site_Å": 0.38, "largest_move_of_a_host_atom_Å": 0.39, "the_cell's_moment_μB": 3, "moment_on_the_guest_μB": 2.16, "highest_filled_orbital": {"eV": 0.71, "percent_on_the_guest": 47}, "lowest_empty_orbital": {"eV": 2.08, "percent_on_the_guest": 75}}, "0": {"is_settled": false, "no_atom_moved_in_this_functional": true, "nearest_atoms_Å": {"O": [1.91, 1.92, 2.04, 2.04, 2.11, 2.11, 2.99, 3.0]}, "guest_off_its_site_Å": 0.36, "largest_move_of_a_host_atom_Å": 0.39, "the_cell's_moment_μB": 2, "moment_on_the_guest_μB": 1.56, "highest_filled_orbital": {"eV": 1.88, "percent_on_the_guest": 78}, "lowest_empty_orbital": {"eV": 2.71, "percent_on_the_guest": 76}}, "-1": {"nearest_atoms_Å": {"O": [2.11, 2.11, 2.15, 2.15, 2.88, 2.89]}, "guest_off_its_site_Å": 0.31, "largest_move_of_a_host_atom_Å": 0.31, "the_cell's_moment_μB": 1, "moment_on_the_guest_μB": 0.85, "highest_filled_orbital": {"eV": 2.38, "percent_on_the_guest": 82}, "lowest_empty_orbital": {"eV": 3.87, "percent_on_the_guest": 80}}, "-4": {"nearest_atoms_Å": {"O": [2.06, 2.07, 2.07], "Zr": [2.73, 2.8, 2.82, 2.83]}, "guest_off_its_site_Å": 1.25, "largest_move_of_a_host_atom_Å": 0.57, "the_cell's_moment_μB": 0, "highest_filled_orbital": {"eV": 2.1, "percent_on_the_guest": 75}, "lowest_empty_orbital": {"eV": 4.62, "percent_on_the_guest": 14}}}}, "HSE06": {"moments_and_shares": "Hirshfeld's and Voronoi's, in our DFT code", "nearest_atoms_of_the_replaced_atom_Å": {"O": [2.07, 2.07, 2.07, 2.07, 2.4, 2.4, 2.4, 2.4]}, "by_charge": {"+4": {"nearest_atoms_Å": {"O": [1.8, 1.8, 1.81, 1.82, 2.26, 2.32, 2.69], "Zr": [3.53]}, "guest_off_its_site_Å": 0.19, "largest_move_of_a_host_atom_Å": 1.3, "the_cell's_moment_μB": 2, "moment_on_the_guest_μB": 1.23, "highest_filled_orbital": {"eV": 0.53, "percent_on_the_guest": 31}, "lowest_empty_orbital": {"eV": 3.0, "percent_on_the_guest": 54}}, "+1": {"nearest_atoms_Å": {"O": [1.89, 1.89, 1.93, 1.93, 2.04, 2.04, 3.02, 3.02]}, "guest_off_its_site_Å": 0.38, "largest_move_of_a_host_atom_Å": 0.39, "the_cell's_moment_μB": 3, "moment_on_the_guest_μB": 2.12, "highest_filled_orbital": {"eV": 0.56, "percent_on_the_guest": 34}, "lowest_empty_orbital": {"eV": 3.31, "percent_on_the_guest": 65}}, "0": {"nearest_atoms_Å": {"O": [1.91, 1.91, 2.11, 2.11, 3.0, 3.01]}, "guest_off_its_site_Å": 0.36, "largest_move_of_a_host_atom_Å": 0.39, "the_cell's_moment_μB": 2, "moment_on_the_guest_μB": 1.53, "highest_filled_orbital": {"eV": 1.38, "percent_on_the_guest": 64}, "lowest_empty_orbital": {"eV": 3.95, "percent_on_the_guest": 66}}, "-1": {"nearest_atoms_Å": {"O": [2.11, 2.1, 2.13, 2.13, 2.91, 2.92]}, "guest_off_its_site_Å": 0.34, "largest_move_of_a_host_atom_Å": 0.31, "the_cell's_moment_μB": 1, "moment_on_the_guest_μB": 0.83, "highest_filled_orbital": {"eV": 2.06, "percent_on_the_guest": 69}, "lowest_empty_orbital": {"eV": 5.24, "percent_on_the_guest": 69}}, "-4": {"nearest_atoms_Å": {"O": [2.05, 2.07, 2.08], "Zr": [2.71, 2.78, 2.8, 2.82]}, "guest_off_its_site_Å": 1.28, "largest_move_of_a_host_atom_Å": 0.56, "the_cell's_moment_μB": 0, "highest_filled_orbital": {"eV": 2.33, "percent_on_the_guest": 63}, "lowest_empty_orbital": {"eV": 5.72, "percent_on_the_guest": 15}}}}, "DD-RSH-CAM": {"moments_and_shares": "Hirshfeld's and Voronoi's, in our DFT code", "nearest_atoms_of_the_replaced_atom_Å": {"O": [2.06, 2.06, 2.06, 2.06, 2.41, 2.41, 2.41, 2.41]}, "by_charge": {"+4": {"nearest_atoms_Å": {"O": [1.78, 1.79, 1.79, 1.81, 2.29, 2.36, 2.78], "Zr": [3.52]}, "guest_off_its_site_Å": 0.19, "largest_move_of_a_host_atom_Å": 1.3, "the_cell's_moment_μB": 2, "moment_on_the_guest_μB": 1.31, "highest_filled_orbital": {"eV": 0.26, "percent_on_the_guest": 25}, "lowest_empty_orbital": {"eV": 4.05, "percent_on_the_guest": 55}}, "+1": {"nearest_atoms_Å": {"O": [1.9, 1.9, 1.92, 1.92, 3.05, 3.05]}, "guest_off_its_site_Å": 0.4, "largest_move_of_a_host_atom_Å": 0.4, "the_cell's_moment_μB": 3, "moment_on_the_guest_μB": 2.23, "highest_filled_orbital": {"eV": 0.25, "percent_on_the_guest": 22}, "lowest_empty_orbital": {"eV": 4.42, "percent_on_the_guest": 67}}, "0": {"nearest_atoms_Å": {"O": [1.9, 1.9, 2.09, 2.09, 3.03, 3.03]}, "guest_off_its_site_Å": 0.38, "largest_move_of_a_host_atom_Å": 0.39, "the_cell's_moment_μB": 2, "moment_on_the_guest_μB": 1.6, "highest_filled_orbital": {"eV": 1.25, "percent_on_the_guest": 62}, "lowest_empty_orbital": {"eV": 5.15, "percent_on_the_guest": 66}}, "-1": {"nearest_atoms_Å": {"O": [2.11, 2.11, 2.12, 2.12, 2.93, 2.93]}, "guest_off_its_site_Å": 0.35, "largest_move_of_a_host_atom_Å": 0.32, "the_cell's_moment_μB": 1, "moment_on_the_guest_μB": 0.86, "highest_filled_orbital": {"eV": 1.85, "percent_on_the_guest": 67}, "lowest_empty_orbital": {"eV": 6.41, "percent_on_the_guest": 68}}, "-2": {"nearest_atoms_Å": {"O": [2.12, 2.13, 2.13, 2.16, 2.39, 2.54, 2.78, 2.8]}, "guest_off_its_site_Å": 0.25, "largest_move_of_a_host_atom_Å": 0.27, "the_cell's_moment_μB": 2, "moment_on_the_guest_μB": 1.72, "highest_filled_orbital": {"eV": 2.64, "percent_on_the_guest": 78}, "lowest_empty_orbital": {"eV": 6.76, "percent_on_the_guest": 33}}, "-4": {"nearest_atoms_Å": {"O": [2.05, 2.08, 2.08], "Zr": [2.72, 2.79, 2.81, 2.82]}, "guest_off_its_site_Å": 1.27, "largest_move_of_a_host_atom_Å": 0.55, "the_cell's_moment_μB": 0, "highest_filled_orbital": {"eV": 2.61, "percent_on_the_guest": 63}, "lowest_empty_orbital": {"eV": 6.62, "percent_on_the_guest": 15}}}}}, "structure": {"host": {"relaxed_in": "r²SCAN", "relaxed_by": "our DFT code", "origin_choice": 2, "cell": {"a": 3.601, "c": 5.227}, "sites": [["Zr", "2a", 0.75, 0.25, 0.75], ["O", "4d", 0.25, 0.25, 0.0532]], "starting_structure": "a calculated one from the Materials Project"}, "defect_in_r²SCAN": {"supercell_vectors_Å": [[3.601, 7.202, -5.227], [3.601, 7.202, 5.227], [7.202, -3.601, -5.227]], "the_16_nearest_atoms_from_the_guest_by_charge_Å": {"+4": [["O", 0.0, -1.67, 0.75], ["O", -1.42, -0.26, -1.14], ["O", 1.44, -0.27, -1.13], ["O", 0.02, 1.66, 0.85], ["O", -1.76, 0.04, 1.38], ["O", 1.8, 0.02, 1.4], ["O", -0.01, 1.94, -1.72], ["Zr", -1.81, -1.76, 2.5], ["Zr", -1.73, 1.83, 2.51], ["Zr", 1.9, 1.82, 2.43], ["O", 0.0, -2.0, -3.01], ["Zr", -3.62, -0.03, -0.09], ["Zr", 1.88, -1.82, 2.53], ["Zr", -0.02, 3.65, -0.23], ["Zr", 3.67, 0.0, -0.07], ["Zr", 0.04, -3.73, -0.1]], "+2": [["O", 0.03, 1.69, 0.69], ["O", -0.03, -1.69, 0.7], ["O", -1.43, 0.02, -1.17], ["O", 1.43, 0.01, -1.17], ["O", 1.74, -0.02, 1.34], ["O", -1.74, 0.02, 1.33], ["O", -0.02, -2.15, -1.96], ["O", 0.02, 2.17, -1.97], ["Zr", 1.8, 1.81, 2.38], ["Zr", -1.8, -1.81, 2.39], ["Zr", 1.9, -1.83, 2.42], ["Zr", -1.9, 1.83, 2.42], ["Zr", -3.61, -0.02, -0.23], ["Zr", 3.61, 0.03, -0.23], ["Zr", 0.0, -3.66, -0.36], ["Zr", 0.0, 3.66, -0.36]], "+1": [["O", 0.05, 1.83, 0.52], ["O", -0.06, -1.84, 0.52], ["O", 1.51, 0.01, -1.24], ["O", -1.51, -0.01, -1.24], ["O", 1.57, -0.02, 1.3], ["O", -1.58, 0.01, 1.3], ["O", 0.02, 2.16, -2.1], ["O", -0.02, -2.17, -2.1], ["Zr", -1.79, -1.88, 2.24], ["Zr", 1.79, 1.87, 2.24], ["Zr", -1.87, 1.84, 2.31], ["Zr", 1.87, -1.84, 2.31], ["Zr", -3.56, -0.02, -0.4], ["Zr", 3.57, 0.02, -0.4], ["O", 0.02, -1.72, 3.22], ["O", -0.02, 1.72, 3.22]], "0, not settled": [["O", 0.01, 1.83, 0.54], ["O", -0.02, -1.84, 0.54], ["O", 1.58, 0.02, -1.29], ["O", -1.58, -0.01, -1.29], ["O", 1.7, 0.0, 1.25], ["O", -1.71, 0.0, 1.25], ["O", -0.02, -2.15, -2.08], ["O", 0.02, 2.15, -2.09], ["Zr", -1.79, -1.86, 2.24], ["Zr", 1.8, 1.86, 2.25], ["Zr", -1.87, 1.83, 2.28], ["Zr", 1.86, -1.83, 2.28], ["Zr", -3.49, -0.02, -0.39], ["Zr", 3.5, 0.01, -0.39], ["O", -0.03, 1.72, 3.21], ["O", 0.03, -1.72, 3.22]], "-1": [["O", -0.01, 1.9, 0.72], ["O", 0.01, -1.9, 0.72], ["O", -1.64, 0.0, -1.33], ["O", 1.64, 0.01, -1.32], ["O", -1.73, 0.0, 1.27], ["O", 1.73, 0.0, 1.27], ["O", -0.02, -2.09, -1.98], ["O", 0.01, 2.09, -1.99], ["Zr", -1.78, -1.84, 2.3], ["Zr", 1.78, 1.84, 2.3], ["Zr", 1.83, -1.82, 2.3], ["Zr", -1.83, 1.82, 2.3], ["Zr", -3.47, 0.0, -0.36], ["Zr", 3.47, 0.0, -0.36], ["Zr", -0.04, -3.61, -0.37], ["Zr", 0.04, 3.62, -0.37]], "-4": [["O", 1.12, 1.09, 1.29], ["O", -1.21, -1.05, -1.29], ["O", 0.98, 1.01, -1.52], ["O", -1.02, -0.84, 1.6], ["Zr", -2.66, -0.59, 0.11], ["Zr", -0.86, 0.9, -2.51], ["Zr", 0.94, 2.66, -0.01], ["Zr", -0.87, 1.06, 2.48], ["O", 1.0, -2.77, 1.24], ["O", -0.76, 2.97, -1.16], ["O", -2.81, 1.22, 1.17], ["O", 2.97, -0.82, -1.14], ["O", -2.71, 1.17, -1.5], ["O", -0.87, 2.88, 1.43], ["O", 0.9, -2.8, -1.58], ["O", 3.02, -0.85, 1.76]]}}}, "notes": {"on all the methods": ["Charges from +4 to −4 were calculated, in a supercell of 60 atoms whose images lie 9.6 Å apart. There, at one mean-value k-point, away from Γ, VASP relaxed 126 defect structures with PBEsol, and then, with r²SCAN, the best at each charge that the defect held. A relaxation stops, often at its first step in the second functional, once it is predicted to gain under 4 meV more in the first or 8 meV in the second (16 after its first step), and that gain is counted. One that runs out of steps may have up to 50 meV left. The size correction (after Kumagai and Oba) uses a static permittivity of 18 to 76 by axis. Of the structures in PBEsol, 68 began from random distortions, at charges of +4, +3, +2, +1, 0, −1, −2, −3 and −4, and five of these came to no usable end. Where PBEsol left other forms near the best there, the lowest few were relaxed in r²SCAN too. Last, twelve in PBEsol began from the best structure of a nearby charge. That stage, with its finds carried to nearby charges, lowered the first supercell's own state by 0.18 eV at +4. Since the first supercell's size can decide between close structures, two more of them, at charges of +4 and −4, were relaxed in r²SCAN in a larger one too. No clearly lower state came of that.", "Only the nearest neighbours are listed, so longer bonds may be left out.", "Every value leaves out spin–orbit coupling, which in r²SCAN hardly changes the host's gap.", "The host was relaxed with its symmetry kept. On a coarser k-mesh that both codes took, VASP's gap with the supercell's PAW files differs from our DFT code's in HSE06 by +0.002 eV (+0.0%), and in DD-RSH-CAM by +0.007 eV (+0.1%).", "DD-RSH-CAM's share of exact exchange comes from the electronic permittivity in r²SCAN, and wasn't made self-consistent. Fitted to the screening in the random-phase approximation on r²SCAN's bands, its inverse range is 1.49 Å⁻¹.", "The search can still miss a lower structure. In 91 settled defects of a random sample, twelve further random starting structures at each charge that they held lowered the least energy at some Fermi level by over 0.1 eV in 11, in r²SCAN's first supercell. The median of those falls was 0.4 eV (17% of the gap), and the largest 1.9 eV. Counting unstable charges too, 27 of 424 states fell by over 0.1 eV. This record's values include no such further random structures.", "At a charge of +4, the stage with random starts replaced the search's earlier state, for a gain of under 0.5 eV. That earlier state may not have gone on to any larger supercell or hybrid, where it could be the lower. ", "To scale any error here, 0.1 eV is 1.8% of this crystal's gap in HSE06. The tests and other runs of ours that the methods' notes cite mostly used earlier builds of the programs."], "on r²SCAN": ["Aligned by the mean electrostatic potential, HSE06's valence-band top lies 0.72 eV below r²SCAN's, and its conduction-band bottom 0.40 eV above r²SCAN's, whose gap is 4.59 eV with the supercell's settings. Unless it is said below, a deep level stays put while those edges move, so its depth changes by that edge's shift.", "With r²SCAN, VASP also relaxed the states that are stable or nearly so in a larger supercell, of 144 atoms whose images lie 12.7 Å apart, and corrected them likewise. That changed their energies by +0.26 eV at +4, +0.53 eV at +3, +0.23 eV at +2, +0.02 eV at +1, +0.04 eV at 0, +0.07 eV at −1, +0.10 eV at −2, +0.22 eV at −3 and +0.42 eV at −4. The results include those changes, while the structures and the relaxation that follows a capture are the first cell's. Any other charge takes the change of the nearest one that was repeated. Counting from the valence-band top, the first cell alone gave (+4/+2) at 1.35 eV; (+2/+1) at 1.73 eV; (+1/0) at 2.56 eV; (0/−1) at 3.21 eV; (−1/−4) at 4.09 eV. A still larger cell might move (+2/+1) and (−1/−4) by up to as much again, either way.", "The level (+4/+2) takes more than one electron at once (negative U), and there the charge +3 lies 0.38 eV higher. The level (−1/−4) takes more than one electron at once (negative U), and there the charge −2 lies 0.28 eV higher and −3 lies 0.36 eV higher.", "At a charge of 0, with two unpaired electrons and 80% of the atoms' spin on one Ru, it has 6 O at 1.91 to 2.11 Å, where Zr had 8 O at 2.07 to 2.40 Å (of which 2 O are now 2.99 Å away), and lies 0.4 Å off the site. At a charge of +1, with three unpaired electrons and 76% of the atoms' spin on one Ru, it has 6 O at 1.91 to 2.04 Å, where Zr had 8 O at 2.07 to 2.40 Å (of which 2 O are now 3.02 Å away), and lies 0.4 Å off the site. At a charge of +2, with two unpaired electrons and 69% of the atoms' spin on one Ru, it has 6 O at 1.83 to 2.19 Å, where Zr had 8 O at 2.07 to 2.40 Å (of which 2 O are now 2.92 Å away), and lies 0.3 Å off the site.", "At a charge of +1 the defect can capture an electron from the conduction-band bottom, which frees 3.13 eV. The atoms then move, by 1.9 amu^½ Å in mass-weighted distance, and give 0.89 eV to phonons, so the emission peaks at 2.24 eV. Of that relaxation, 0.38 eV is the correction for the cell's size, mostly for the ions' polarisation beyond it. The motion and its forces are only those within the cell. By the forces that set off that motion, the phonons' mean energy is 66 meV, and so the Huang–Rhys factor is 14. That makes the band 0.57 eV wide at half its height in the cold, and 0.62 eV at 300 K. The two states' parabolas cross 1.4 eV up, which is the classical barrier to capture without light. Any error in HSE06's gap passes into these energies. Stiff modes rule the phonons' mean energy, so the Huang–Rhys factor is a lower bound. This isn't the light of a transition within Ru's own d or f shells, which wasn't calculated. In our tests of an earlier version of this method in GaN, emission peaks were 0.15 to 0.9 eV too low, or 4 to 26% of its gap.", "Where Ru has a partly filled d or f shell, its levels are less sure, since r²SCAN misplaces such a shell. The spin isn't settled, since in the first supercell, with no unpaired electrons the charge of 0 lies only about 0.10 eV higher than with two. The search stops at a charge of +4, though the defect may have more electrons to lose. So a level may be missing, and the formation energy too high where the Fermi level is low.", "O₂ is taken as no richer than at 1000 K and 1 bar, and all else is at 0 K. With the Fermi level less than 1.27 eV above the valence-band top, or less than 1.32 eV below the conduction-band bottom, its energy is below zero, so it would form until it had pushed the Fermi level back.", "Its structure at a charge of +4 isn't described here, and may differ by bonds that are broken or made. HSE06 often makes so wide a gap too narrow, by a few tenths of an eV or, in the widest, by over 2 eV, so levels may lie further from one edge or both than is given, and one just inside the true gap may be missed. The edges' error also passes into the formation energies of charged states, and of those with a shallow or localised carrier.", "At a charge of +4, some of the holes are in a bond between the host's own O atoms. In r²SCAN the lowest such bond that we found in the perfect crystal, calculated likewise, has its own level (+2/0) 1.22 eV above the valence-band top. To move two of the defect's holes into one far away would cost 0.24 eV at +4.", "The chemical potentials rest on energies at 0 K in r²SCAN, by our DFT code, of the elements, the host and any competing phases, each relaxed within its symmetry and searched for lower magnetic states in small cells. Those phases were picked from lists of known and predicted crystals by earlier calculations and learned potentials' estimates, so one may have been missed. Unmeasured cells that seem to be only the host with a little of the guest weren't counted.", "The formation energy depends only on the difference between the two chemical potentials, and other pairs may give the same."], "on HSE06": ["Our DFT code then relaxed the perfect cell and twelve of the defect's structures in HSE06, on the same lattice. The perfect cell's atoms moved by up to 0.02 Å, which gained 0.02 eV, and the defect's structures were given the same moves beforehand. The valence-band top and the gap of 5.71 eV are HSE06's by our DFT code for the crystal's own cell, whose atoms were relaxed likewise, but on a k-mesh and with its symmetry kept. That hardly changed the gap.", "At each structure's end our DFT code searched for a lower electronic state, with the net spin free. The atoms were held in that search, so it can miss a state that is lower only once they have moved. For the states that count it found none more than 0.03 eV lower.", "With r²SCAN, VASP also relaxed the states that are stable or nearly so in a larger supercell, of 144 atoms whose images lie 12.7 Å apart, and corrected them likewise. That changed their energies by +0.26 eV at +4, +0.53 eV at +3, +0.23 eV at +2, +0.02 eV at +1, +0.04 eV at 0, +0.07 eV at −1, +0.10 eV at −2, +0.22 eV at −3 and +0.42 eV at −4. HSE06 wasn't run in that cell, and its energies at those charges are given the same changes. A still larger cell might move a level by up to as much again, either way. Any other charge takes the change of the nearest one that was repeated.", "As the Fermi level rises through the gap, the defect's charge goes from +4 to +1, then 0, then −1, then −4. (+4/+1) lies 1.41 eV above the valence-band top and 4.30 eV below the conduction-band bottom. It takes more than one electron at once (negative U), and there the charge +3 lies 0.82 eV higher and +2 lies 0.13 eV higher. (+1/0) lies 2.31 eV above the valence-band top and 3.39 eV below the conduction-band bottom. (0/−1) lies 3.08 eV above the valence-band top and 2.63 eV below the conduction-band bottom. (−1/−4) lies 4.20 eV above the valence-band top and 1.51 eV below the conduction-band bottom. It takes more than one electron at once (negative U), and there the charge −2 lies 0.19 eV higher and −3 lies 0.29 eV higher.", "Counting from the valence-band top, the study from r²SCAN's energies, in the same gap, has (+4/+2) at 1.33 eV; (+2/+1) at 1.52 eV; (+1/0) at 2.58 eV; (0/−1) at 3.24 eV; (−1/−4) at 4.21 eV.", "At a charge of 0, with two unpaired electrons and 76% of the atoms' spin on one Ru, it has 6 O at 1.91 to 2.11 Å, where Zr had 8 O at 2.07 to 2.41 Å (of which 2 O are now 3.01 Å away), and lies 0.4 Å off the site. At a charge of +1, with three unpaired electrons and 71% of the atoms' spin on one Ru, it has 6 O at 1.89 to 2.04 Å, where Zr had 8 O at 2.07 to 2.41 Å (of which 2 O are now 3.02 Å away), and lies 0.4 Å off the site. At a charge of +4, with two unpaired electrons and 61% of the atoms' spin on one Ru, it has 6 O at 1.80 to 2.32 Å, where Zr had 8 O at 2.07 to 2.41 Å (of which 2 O are now 2.69 to 3.64 Å away), and one O atom has moved 1.3 Å away from the defect's site, and two O have formed a bond of 1.43 Å.", "The defect's own relaxation in HSE06 gained 0.10 eV at +4, 0.08 eV at +3, 0.04 eV at +2, 0.02 eV at +1, 0.01 eV at 0, 0.01 eV at −1, 0.03 eV at −2, 0.02 eV at −3 and 0.04 eV at −4.", "At a charge of −1 the defect can capture a hole from the valence-band top, which frees 3.08 eV. The atoms then move, by 2.2 amu^½ Å in mass-weighted distance, and give 0.97 eV to phonons, so the emission peaks at 2.11 eV. Of that relaxation, 0.39 eV is the correction for the cell's size, mostly for the ions' polarisation beyond it. The motion and its forces are only those within the cell. By the forces that set off that motion, the phonons' mean energy is 65 meV, and so the Huang–Rhys factor is 15. That makes the band 0.59 eV wide at half its height in the cold, and 0.64 eV at 300 K. The two states' parabolas cross 1.1 eV up, which is the classical barrier to capture without light. Any error in HSE06's gap passes into these energies. Stiff modes rule the phonons' mean energy, so the Huang–Rhys factor is a lower bound. This isn't the light of a transition within Ru's own d or f shells, which wasn't calculated. This hybrid's light, as it's calculated here, wasn't checked against measurement.", "Where Ru has a partly filled d or f shell, its levels are less sure, since its starting structures and spins come from semilocal functionals, and a hybrid too can misplace such a shell. The search stops at a charge of +4, though the defect may have more electrons to lose. So a level may be missing where the Fermi level is low.", "HSE06 often makes so wide a gap too narrow, by a few tenths of an eV or, in the widest, by over 2 eV, so levels may lie further from one edge or both than is given, and one just inside the true gap may be missed.", "At a charge of +4, some of the holes are in a bond between the host's own O atoms. In HSE06 the lowest such bond that we found in the perfect crystal, calculated likewise, has its own level (+2/0) 1.36 eV above the valence-band top. To move two of the defect's holes into one far away would cost 0.24 eV at +4."], "on DD-RSH-CAM": ["Our DFT code then relaxed the perfect cell and twelve of the defect's structures in DD-RSH-CAM, on the same lattice. The perfect cell's atoms moved by up to 0.03 Å, which gained 0.08 eV, and the defect's structures were given the same moves beforehand. The valence-band top and the gap of 6.64 eV are DD-RSH-CAM's by our DFT code for the crystal's own cell, whose atoms were relaxed likewise, but on a k-mesh and with its symmetry kept. That widened the gap by 0.03 eV. DD-RSH-CAM's share of exact exchange falls from 100% at short range to 20% at long range, which is the inverse of the crystal's electronic permittivity, and is half way between at 0.3 Å. Where a band edge is made of d levels whose shell isn't full, DD-RSH-CAM's gap can be far too wide: by 1 to 3 eV in the monoxides from MnO to NiO (Liu et al., 2020, J. Phys.: Condens. Matter 32, 015502). In our tests it is 0.7 eV too wide in TiO₂, whose shell is empty, and in LiCoO₂, whose cobalt has no moment, it is 6.5 eV where HSE06 gives 4.2.", "At each structure's end our DFT code searched for a lower electronic state, with the net spin free. The atoms were held in that search, so it can miss a state that is lower only once they have moved. For the states that count it found none more than 0.03 eV lower.", "With r²SCAN, VASP also relaxed the states that are stable or nearly so in a larger supercell, of 144 atoms whose images lie 12.7 Å apart, and corrected them likewise. That changed their energies by +0.26 eV at +4, +0.53 eV at +3, +0.23 eV at +2, +0.02 eV at +1, +0.04 eV at 0, +0.07 eV at −1, +0.10 eV at −2, +0.22 eV at −3 and +0.42 eV at −4. DD-RSH-CAM wasn't run in that cell, and its energies at those charges are given the same changes. A still larger cell might move a level by up to as much again, either way. Any other charge takes the change of the nearest one that was repeated.", "As the Fermi level rises through the gap, the defect's charge goes from +4 to +1, then 0, then −1, then −2, then −4. (+4/+1) lies 1.90 eV above the valence-band top and 4.74 eV below the conduction-band bottom. It takes more than one electron at once (negative U), and there the charge +3 lies 1.39 eV higher and +2 lies 0.40 eV higher. (+1/0) lies 2.79 eV above the valence-band top and 3.85 eV below the conduction-band bottom. (0/−1) lies 3.56 eV above the valence-band top and 3.08 eV below the conduction-band bottom. (−1/−2) lies 4.75 eV above the valence-band top and 1.88 eV below the conduction-band bottom. (−2/−4) lies 4.88 eV above the valence-band top and 1.76 eV below the conduction-band bottom. It takes more than one electron at once (negative U), and there the charge −3 lies 0.26 eV higher.", "Counting from the valence-band top, the study from r²SCAN's energies, in HSE06's gap of 5.7 eV, has (+4/+2) at 1.33 eV; (+2/+1) at 1.52 eV; (+1/0) at 2.58 eV; (0/−1) at 3.24 eV; (−1/−4) at 4.21 eV. That puts (+4/+2) 4.37 eV, (+2/+1) 4.19 eV, (+1/0) 3.13 eV, (0/−1) 2.46 eV and (−1/−4) 1.50 eV below HSE06's conduction-band bottom.", "At a charge of −2, with two unpaired electrons and 85% of the atoms' spin on one Ru, it has 6 O at 2.12 to 2.54 Å, where Zr had 8 O at 2.06 to 2.42 Å (of which 2 O are now 2.79 Å away). At a charge of 0, with two unpaired electrons and 79% of the atoms' spin on one Ru, it has 6 O at 1.90 to 2.09 Å, where Zr had 8 O at 2.06 to 2.42 Å (of which 2 O are now 3.03 Å away), and lies 0.4 Å off the site.", "The defect's own relaxation in DD-RSH-CAM gained 0.21 eV at +4, 0.17 eV at +3, 0.09 eV at +2, 0.05 eV at +1, 0.04 eV at 0, 0.03 eV at −1, 0.06 eV at −2, 0.06 eV at −3 and 0.10 eV at −4.", "At a charge of −1 the defect can capture a hole from the valence-band top, which frees 3.56 eV. The atoms then move, by 2.2 amu^½ Å in mass-weighted distance, and give 1.02 eV to phonons, so the emission peaks at 2.54 eV. Of that relaxation, 0.40 eV is the correction for the cell's size, mostly for the ions' polarisation beyond it. The motion and its forces are only those within the cell. By the forces that set off that motion, the phonons' mean energy is 66 meV, and so the Huang–Rhys factor is 15. That makes the band 0.61 eV wide at half its height in the cold, and 0.66 eV at 300 K. The two states' parabolas cross 1.6 eV up, which is the classical barrier to capture without light. Any error in DD-RSH-CAM's gap passes into these energies. Stiff modes rule the phonons' mean energy, so the Huang–Rhys factor is a lower bound. This isn't the light of a transition within Ru's own d or f shells, which wasn't calculated. This hybrid's light, as it's calculated here, wasn't checked against measurement.", "Where Ru has a partly filled d or f shell, its levels are less sure, since its starting structures and spins come from semilocal functionals, and a hybrid too can misplace such a shell. The search stops at a charge of +4, though the defect may have more electrons to lose. So a level may be missing where the Fermi level is low.", "At a charge of +4, some of the holes are in a bond between the host's own O atoms. In DD-RSH-CAM the lowest such bond that we found in the perfect crystal, calculated likewise, has its own level (+2/0) 1.98 eV above the valence-band top. To move two of the defect's holes into one far away would cost 0.24 eV at +4."]}, "run_times": ["HSE06 single point, with a search for lower states, in our DFT code, 2 runs (60 atoms): 186 to 893 s each on 8 vCPUs (AMD EPYC, Intel Xeon).", "HSE06 relaxation, with a search for lower states, in our DFT code, 13 runs (60 atoms): 112 to 1,798 s each on 8 vCPUs (AMD EPYC, Intel Xeon).", "HSE06 band edges of the host in our DFT code (6 atoms): 7 s on 16 vCPUs (AMD EPYC).", "HSE06 relaxation of the host's own cell in our DFT code (6 atoms): 18 s on 8 vCPUs (AMD EPYC).", "HSE06 band edges of the host in our DFT code (6 atoms): 16 s on 8 vCPUs (AMD EPYC).", "DD-RSH-CAM single point, with a search for lower states, in our DFT code, 2 runs (60 atoms): 276 to 1,227 s each on 8 vCPUs (AMD EPYC, Intel Xeon).", "DD-RSH-CAM relaxation, with a search for lower states, in our DFT code, 13 runs (60 atoms): 160 to 4,569 s each on 8 vCPUs (AMD EPYC, Intel Xeon).", "DD-RSH-CAM band edges of the host in our DFT code (6 atoms): 8 s on 16 vCPUs (AMD EPYC).", "DD-RSH-CAM relaxation of the host's own cell in our DFT code (6 atoms): 31 s on 8 vCPUs (Intel Xeon).", "DD-RSH-CAM band edges of the host in our DFT code (6 atoms): 13 s on 8 vCPUs (AMD EPYC).", "HSE06 single point of a reference in our DFT code, 2 runs (2 atoms): 41 to 45 s each on 8 vCPUs (AMD EPYC).", "r²SCAN single point, with a search for lower states, in our DFT code, 7 runs (60 atoms): 42 to 299 s each on 8 vCPUs (Intel Xeon).", "r²SCAN single point of a reference in our DFT code, 2 runs (2 atoms): 8 to 10 s each on 8 vCPUs (AMD EPYC)."]}